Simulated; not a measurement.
{"formula": "Ba2La3Si7", "space_group": "P-62m", "property": "Bader charges", "method": {"name": "r²SCAN, with Bader's analysis of the density", "program": "our DFT code", "known_error": "In our tests on over 100 crystals, our DFT code's and VASP's mean charges of an element differed by 0.01 e in the median, and by about 0.3 e at most, in perchlorates, where our DFT code's match a calculation with all the electrons."}, "notes": ["Sites are numbered by element in the order of the structure's list, and are given only where an element's atoms differ by 0.05 e or more.", "A Bader charge is not an oxidation state: in a salt it's usually smaller, and in an alloy it also counts how the atoms share the space.", "Our own script averages the atoms' charges, and gives any maximum of the density on a bond between two like atoms of a non-metal or metalloid to those atoms.", "Electrons between the atoms, as in an electride, count as an atom's unless the density has a maximum there."], "values": {"mean_charges_e": {"Ba": 1.15, "La": 1.34, "Si": -0.91}, "charges_of_unlike_sites_e": {"Si1": -0.79, "Si2": -0.85, "Si3": -1.0}, "mean_basin_volumes_Å3": {"Ba": 28.4, "La": 24.9, "Si": 25.8}}, "structure": {"cell": {"a": 9.318, "c": 4.158}, "sites": [["Ba", "2c", "1/3", "2/3", 0], ["La", "3g", 0.253, 0, 0.5], ["Si", "1a", 0, 0, 0], ["Si", "3f", 0.7383, 0, 0], ["Si", "3g", 0.5978, 0, 0.5]], "relaxed_in": "r²SCAN", "starting_structure": "a calculated one, made by putting other elements into a structure from the Materials Project or the Crystallography Open Database and relaxing it with the learned potential PET-OMat"}, "ground_state": {"method": "r²SCAN", "program": "our DFT code", "energy_above_hull_meV_per_atom": 14, "magnetic_order": "none"}, "run_times": {"this_property": ["Our DFT code, r²SCAN single point with Bader charges (12 atoms, 324 k-points): 41 s on 4 vCPUs (AMD EPYC)."]}}